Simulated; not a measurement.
{"formula": "LaYMgZn", "space_group": "P4mm", "property": "Bader charges", "method": {"name": "r²SCAN, with Bader's analysis of the density", "program": "our DFT code", "known_error": "In our tests on over 100 crystals, our DFT code's and VASP's mean charges of an element differed by 0.01 e in the median, and by about 0.3 e at most, in perchlorates, where our DFT code's match a calculation with all the electrons."}, "notes": ["A Bader charge is not an oxidation state: in a salt it's usually smaller, and in an alloy it also counts how the atoms share the space.", "Our own script averages the atoms' charges, and gives any maximum of the density on a bond between two like atoms of a non-metal or metalloid to those atoms.", "Electrons between the atoms, as in an electride, count as an atom's unless the density has a maximum there."], "caution": "The crystal's structure or ground state is in some doubt; see the notes after the results.", "values": {"mean_charges_e": {"La": 0.87, "Y": 1.24, "Mg": -0.52, "Zn": -1.59}, "mean_basin_volumes_Å3": {"La": 28.9, "Y": 20.7, "Mg": 28.7, "Zn": 29.7}}, "structure": {"cell": {"a": 3.683, "c": 7.965}, "sites": [["La", "1a", 0, 0, 0], ["Y", "1a", 0, 0, 0.4452], ["Mg", "1b", 0.5, 0.5, 0.7045], ["Zn", "1b", 0.5, 0.5, 0.2497]], "relaxed_in": "r²SCAN", "starting_structure": "a calculated one from the Alexandria database"}, "ground_state": {"method": "r²SCAN", "program": "our DFT code", "energy_above_hull_meV_per_atom": 24, "magnetic_order": "ferromagnetic"}, "notes_on_the_results": {"notes": ["The remaining notes are on the crystal's structure and ground state.", "DFT often gives a metal weak moments that the real one lacks, so this one's may not be real."]}, "run_times": {"this_property": ["Our DFT code, r²SCAN single point with Bader charges (4 atoms, 1,960 k-points, spin-polarised): 2.1 min on 4 vCPUs (AMD EPYC)."]}}